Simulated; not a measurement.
{"formula": "Ho2Au5F21", "space_group": "P-1", "property": "electric field gradients and quadrupole couplings", "method": {"name": "r²SCAN", "program": "our DFT code", "known_error": "These runs use's own PAW data, which differ from the ground state's."}, "notes": ["The gradients are for atoms at rest. Vzz is the tensor's principal value of largest size. A coupling is the size of eQVzz/h, for the isotope's tabulated quadrupole moment Q (Stone, IAEA, INDC(NDS)-0833, 2021). A site's number counts its element's sites in the structure's order.", "Spin–orbit coupling is left out, which can move the gradients at and beside Au. In our tests it moved some heavy elements' by next to nothing, and Bi's in Bi₂Se₃ by over half.", "Any hyperfine field from the 4f moments of Ho is left out.", "The remaining notes are on the crystal's structure and ground state.", "Ho is calculated as trivalent, with its 4f electrons held in the core, so their moment and levels are left out. Its PAW file is pslibrary's, regenerated with an added f projector that was set by agreement with VASP.", "The gap in r²SCAN is usually too narrow, but the 4f levels that are left out, above all Pr's and Tb's, can really lie inside a wide gap, and make the real one narrower still.", "With spin–orbit coupling a gap in r²SCAN is usually too narrow, so it needn't be nearer the real one than the gap without.", "The ground state's values with spin–orbit coupling are our DFT code's without it, plus the changes that VASP finds in r²SCAN, since our DFT code can't add it with our PAW files that hold 4f electrons in the core."], "caution": "The crystal's structure or ground state is in some doubt; see the notes after the results.", "values": {"sites": {"Ho1": {"Vzz_1e21_V_per_m2": null}, "Ho2": {"Vzz_1e21_V_per_m2": null}, "Au1": {"Vzz_1e21_V_per_m2": -26.1, "asymmetry": 0.25, "Vzz_axis": "at 87° to its shortest bond (to F)", "isotope": "197Au", "quadrupole_coupling_size_MHz": 345, "highest_NQR_line_MHz": 174}, "Au2": {"Vzz_1e21_V_per_m2": -27.7, "asymmetry": 0.04, "Vzz_axis": "at 88° to its shortest bond (to F)", "isotope": "197Au", "quadrupole_coupling_size_MHz": 367, "highest_NQR_line_MHz": 184}, "Au3": {"Vzz_1e21_V_per_m2": -24.9, "asymmetry": 0.24, "Vzz_axis": "at 90° to its shortest bond (to F)", "isotope": "197Au", "quadrupole_coupling_size_MHz": 329, "highest_NQR_line_MHz": 166}, "Au4": {"Vzz_1e21_V_per_m2": -21.9, "asymmetry": 0.26, "Vzz_axis": "at 87° to its shortest bond (to F)", "isotope": "197Au", "quadrupole_coupling_size_MHz": 289, "highest_NQR_line_MHz": 146}, "Au5": {"Vzz_1e21_V_per_m2": -16.6, "asymmetry": 0.16, "Vzz_axis": "at 89° to its shortest bond (to F)", "isotope": "197Au", "quadrupole_coupling_size_MHz": 219, "highest_NQR_line_MHz": 110}, "F1": {"Vzz_1e21_V_per_m2": 7.36, "asymmetry": 0.18}, "F2": {"Vzz_1e21_V_per_m2": 7.02, "asymmetry": 0.53}, "F3": {"Vzz_1e21_V_per_m2": 22.8, "asymmetry": 0.07}, "F4": {"Vzz_1e21_V_per_m2": 23.2, "asymmetry": 0.11}, "F5": {"Vzz_1e21_V_per_m2": 21.5, "asymmetry": 0.19}, "F6": {"Vzz_1e21_V_per_m2": 23.7, "asymmetry": 0.06}, "F7": {"Vzz_1e21_V_per_m2": 24.2, "asymmetry": 0.06}, "F8": {"Vzz_1e21_V_per_m2": 21.9, "asymmetry": 0.1}, "F9": {"Vzz_1e21_V_per_m2": 23.7, "asymmetry": 0.05}, "F10": {"Vzz_1e21_V_per_m2": 22.3, "asymmetry": 0.09}, "F11": {"Vzz_1e21_V_per_m2": 23.1, "asymmetry": 0.17}, "F12": {"Vzz_1e21_V_per_m2": 22.2, "asymmetry": 0.22}, "F13": {"Vzz_1e21_V_per_m2": 25.0, "asymmetry": 0.04}, "F14": {"Vzz_1e21_V_per_m2": 26.1, "asymmetry": 0.04}, "F15": {"Vzz_1e21_V_per_m2": 20.8, "asymmetry": 0.15}, "F16": {"Vzz_1e21_V_per_m2": 20.1, "asymmetry": 0.08}, "F17": {"Vzz_1e21_V_per_m2": 27.1, "asymmetry": 0.02}, "F18": {"Vzz_1e21_V_per_m2": 21.3, "asymmetry": 0.15}, "F19": {"Vzz_1e21_V_per_m2": 26.7, "asymmetry": 0.07}, "F20": {"Vzz_1e21_V_per_m2": 21.0, "asymmetry": 0.06}, "F21": {"Vzz_1e21_V_per_m2": 23.4, "asymmetry": 0.19}, "F22": {"Vzz_1e21_V_per_m2": 23.5, "asymmetry": 0.02}}}, "structure": {"cell": {"a": 7.814, "b": 8.993, "c": 11.806, "alpha": 89.1, "beta": 87.12, "gamma": 87.32}, "sites": [["Ho", "2i", 0.1647, 0.1831, -0.0029], ["Ho", "2i", 0.1769, 0.3129, 0.4946], ["Au", "2i", 0.0579, 0.5072, 0.7879], ["Au", "2i", 0.0608, 0.981, 0.7005], ["Au", "2i", 0.3163, 0.7202, 0.405], ["Au", "2i", 0.3368, 0.7766, 0.0938], ["Au", "2i", 0.4751, 0.7486, 0.761], ["F", "1a", 0, 0, 0], ["F", "1g", 0, 0.5, 0.5], ["F", "2i", 0.0056, 0.1436, 0.421], ["F", "2i", 0.0716, 0.397, 0.0881], ["F", "2i", 0.0735, 0.7237, 0.3749], ["F", "2i", 0.0824, 0.1228, 0.1881], ["F", "2i", 0.095, 0.3857, 0.3105], ["F", "2i", 0.0987, 0.7322, 0.073], ["F", "2i", 0.1448, 0.1103, 0.8119], ["F", "2i", 0.2009, 0.414, 0.6681], ["F", "2i", 0.2044, 0.0852, 0.5908], ["F", "2i", 0.2046, 0.3971, 0.89], ["F", "2i", 0.2886, 0.7154, 0.8673], ["F", "2i", 0.3181, 0.7406, 0.6432], ["F", "2i", 0.3246, 0.9692, 0.0151], ["F", "2i", 0.3356, 0.5071, 0.4442], ["F", "2i", 0.306, 0.9232, 0.3586], ["F", "2i", 0.3435, 0.2113, 0.3531], ["F", "2i", 0.3571, 0.5921, 0.1749], ["F", "2i", 0.3745, 0.244, 0.1113], ["F", "2i", 0.4267, 0.1849, 0.8839], ["F", "2i", 0.4437, 0.2686, 0.5648]], "relaxed_in": "r²SCAN", "starting_structure": "a measured one from the Crystallography Open Database"}, "ground_state": {"method": "r²SCAN", "program": "our DFT code", "energy_above_hull_meV_per_atom": 0, "magnetic_order_without_4f_moments": "none"}, "notes_on_the_results": {"notes": ["In 10²¹ V/m², Vzz comes out as −14.0 (asymmetry 0.66) at Ho1 and −12.3 (asymmetry 0.11) at Ho2. That isn't given as a value, since the 4f electrons are frozen as a round shell, which leaves out their own gradient.", "By Löwdin's projections in our DFT code, Au1's d orbitals hold 8.80 electrons, and dxy + dx²−y² − (dxz + dyz)/2 − dz² is −0.93, with z along the axis of Vzz; Au2's d orbitals hold 8.80 electrons, and dxy + dx²−y² − (dxz + dyz)/2 − dz² is −0.94, with z along the axis of Vzz; Au3's d orbitals hold 8.81 electrons, and dxy + dx²−y² − (dxz + dyz)/2 − dz² is −0.91, with z along the axis of Vzz. These counts move charge from anions to cations, so they compare only between sites with like neighbours, and to about 0.03 electron. A positive imbalance makes Vzz more positive, but uneven p orbitals, which aren't counted, often outweigh it.", "The gradient at Au1, Au2, Au3, Au4 and Au5 is less sure than the known error says. Those of linear gold(I) were 11 to 38% too small, and those of square-planar gold(III) up to 1.9 mm/s off, most of all where the measured one is near zero.", "The remaining notes are on the crystal's structure and ground state.", "The ground state's band edges weren't searched for again with spin–orbit coupling, so its gap with that may be too wide."]}, "run_times": {"this_property": ["Our DFT code, r²SCAN single point with electric field gradients (56 atoms, 48 k-points): 67 s on 16 vCPUs (Intel Xeon).", "Our DFT code, r²SCAN single point (56 atoms, 48 k-points): 1.7 min on 16 vCPUs (Intel Xeon).", "Together these used 45 vCPU-minutes."]}}